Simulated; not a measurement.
{"formula": "CaMgAg", "space_group": "Pnma", "property": "phonon-limited electrical resistivity", "method": {"name": "Harmonic phonons and their coupling to the electrons by linear response in r²SCAN, without spin–orbit coupling, and then the Boltzmann equation, whose result our own script scales to the converged plasma energy", "program": "dft", "known_error": "In our tests it gave 0.35 to 1.6 times the measured resistivities of 37 compounds, and typically 0.85 times."}, "notes": ["Ca and Mg are ordered here on sites with like surroundings, over which a real sample may mix them at random. The resistivity is the ordered model's. Scattering by disorder is left out, and can far outweigh the phonons', so the disordered alloy's may be many times higher.", "The mesh of phonons stands for a supercell 12 Å wide. The electrons' smearing of 0.4 eV, with which the phonons were calculated, can hide a weak charge-density wave. For the sums over the Fermi surface, the phonons and their coupling were interpolated onto a much denser mesh.", "The resistivity that is given without an axis is the inverse of the conductivity's mean over directions, the mean free path is a mean too, and the plasma energy a root mean square.", "In our tests on 20 superconductors, λ in r²SCAN was typically 1.5 times the value inferred from experiment."], "values": {"resistivity_300K_microohm_cm": 12, "resistivity_by_axis_300K_microohm_cm": {"a": 12, "b": 10, "c": 15}, "resistivity_rise_300K_percent_per_K": 0.36, "resistivity_77K_microohm_cm": 2.1, "resistivity_of_8nm_wire_along_best_of_three_axes_300K_microohm_cm": 20, "current_weighted_mean_free_path_300K_nm": 13, "drude_lifetime_300K_fs": 18, "electronic_thermal_conductivity_by_wiedemann_franz_300K_W_per_m_K": 60, "plasma_energy_eV": 4.8, "plasma_energy_by_axis_eV": {"a": 4.7, "b": 5.2, "c": 4.3}, "root_mean_square_fermi_speed_1e6_m_per_s": 0.65, "states_of_both_spins_at_fermi_level_per_eV_per_atom": 0.51, "electron_phonon_coupling_lambda": 0.24, "transport_electron_phonon_coupling": 0.24, "phonon_energy_below_which_half_of_the_transport_coupling_lies_meV": 15, "phonon_energy_below_which_half_of_the_resistivity_at_77K_lies_meV": 9.4}, "structure": {"cell": {"a": 7.528, "b": 4.453, "c": 8.883}, "sites": [["Ca", "4c", 0.0358, 0.25, 0.1762], ["Mg", "4c", 0.1374, 0.25, 0.5593], ["Ag", "4c", 0.2651, 0.25, 0.8714]], "relaxed_in": "r²SCAN", "starting_structure": "a calculated one from the Materials Cloud three-dimensional crystals database, as copied in the data set Massive Atomic Diversity"}, "ground_state": {"method": "r²SCAN", "program": "dft", "energy_above_hull_meV_per_atom": 0, "magnetic_order": "none"}, "notes_on_the_results": {"notes": ["In μΩ cm, the resistivity is 1207 times the transport coupling, λ_tr, over the square of the plasma energy in eV, times 0.97 for how fully 300 K excites the phonons, and times 0.98 for the rest: the current favours the states that scatter least, and the bands change within kT of the Fermi level. The rise with temperature and the value at 77 K are by Ziman's formula, which at 77 K lay 10 to 80% above the full Boltzmann equation in our tests.", "The wire is a square one along b, the best of three directions at right angles, whose walls scatter every electron diffusely. Wires in other directions may differ: in our two tests on cubic metals, they gave up to 7% more in NiAl, and about twice as much in ReO₃.", "The mean free path isn't scaled to the converged plasma energy, and its convergence with the mesh for the Fermi surface wasn't checked. With an eighth of the points on the mesh for the Fermi surface, the resistivity comes out within 1%, and the wire's differs by 1%. The full mesh's density of states is within 3% of the converged one. The phonons' own mesh wasn't refined. At q = (0, 0, 0.5), q = (0, 0.5, 0.5), q = (0.5, 0, 0), q = (0.5, 0, 0.5), q = (0.5, 0.5, 0) and q = (0.5, 0.5, 0.5) in the reciprocal axes of the cell that is given, where a distortion would double the primitive cell, the phonons are merely interpolated, so an instability there could be missed."]}, "run_times": {"this_property": ["r²SCAN single point (12 atoms, 45 k-points): 8 s on 4 vCPUs (AMD EPYC).", "r²SCAN single point (12 atoms, 320 k-points): 10 s on 16 vCPUs (AMD EPYC).", "r²SCAN relaxation (12 atoms, 144 k-points, 5 steps): 13 s on 16 vCPUs (AMD EPYC).", "r²SCAN DFPT electron–phonon coupling with its ground state, Boltzmann resistivity and Eliashberg equations (12 atoms, 108 k-points, 4-point q-mesh, 2,048-point fine k- and q-mesh): 80 min on 60 vCPUs (Intel Xeon).", "Together these used 80 vCPU-hours."]}}